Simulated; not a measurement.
{"formula": "Co2FeAl", "space_group": "Fm-3m", "property": "lattice thermal conductivity", "of": {"temperature_K": 300}, "method": {"name": "the phonons' Boltzmann equation with three-phonon, four-phonon and isotope scattering but none by electrons or spins, and wave-like tunnelling between branches, on forces from r²SCAN", "program": "The DFT code, phono3py 4.13 and FourPhonon 1.3, with our own scripts for the force constants", "known_error": "In our test on six metals, against the lattice's part in published calculations that have the electrons' scattering, three came within 15% and three were about 2 to 4 times too high, and four carbides and nitrides that we checked for their high values were 4 to 9 times too high."}, "notes": ["The crystal is taken as perfectly ordered, and any mixing of its elements on one kind of site, as in a solid solution, would usually lower the conductivity, and greatly if their masses differ widely.", "The conductivity is a mean over directions, for the perfect lattice as it is at 0 K, whether or not that survives to this temperature.", "The force constants were fitted to the forces in 72 randomly displaced supercells, without the long-range forces of Born charges, which need a gap.", "The forces are those of its ferromagnetic order at 0 K. Heat that the spins carry is left out, and so is their scattering of phonons.", "In r²SCAN the crystal has no gap, or one of under 0.1 eV. Heat that electrons carry, which is most of a good metal's, is left out, and so is their scattering of phonons. In our test, InAs, InSb and black phosphorus, whose calculated gaps are under 0.1 eV, came within 13% of their measured conductivities. Cu, TiC and θ-TaN came within 15% of the lattice's part in published calculations that have that scattering, but W was 4 times as high. Al was about 2 to 3.5 times as high as published even without it.", "The strongest bonds set the cubic forces' share, which says little of a loosely held atom.", "The carriers' medians are weighted by the heat that each mode carries, and that of the free path needn't be the product of the other two. These medians follow whichever modes still carry the heat, so more scattering can raise them.", "Branches are counted from the lowest at each wavevector.", "The phonons' mesh has 3,375 wavevectors, and a listed mode's share of the heat is that of all its equivalent wavevectors together. The modes nearest Γ also stand for the longer waves that the mesh misses, so their shares, and those of the lowest frequencies, depend on the mesh.", "Tunnelling between branches is in the conductivity, and is left out of the shares of the heat and of the medians. Tunnelling isn't calculated again for any figure in grains, with one isotope or without four-phonon scattering.", "The grains' walls are taken to scatter every phonon.", "The heat capacity and the diffusivity too are the vibrations' alone.", "The supercells' electrons are smeared by 0.2 eV, which weakens any anomaly that comes from the Fermi surface.", "Wavevectors q are in the reciprocal axes of the conventional cell.", "The remaining notes are on the crystal's structure and ground state.", "r²SCAN can give a metal moments that are too large, or that the real one lacks, and can choose the wrong order."], "values": {"conductivity_W_per_m_K": 52, "isotopically_pure_conductivity_W_per_m_K": 53, "conductivity_in_100_nm_grains_W_per_m_K": 32, "lattice_thermal_diffusivity_mm2_per_s": 16, "isochoric_heat_capacity_MJ_per_m3_K": 3.21, "heat_carriers": {"median_free_path_nm": 43, "median_speed_km_per_s": 3.5, "median_lifetime_ps": 13, "percent_of_heat_capacity_that_carries_half_the_heat": 6.3}, "frequency_below_which_heat_is_carried_cm-1": {"50%": 160, "90%": 232}, "percent_of_heat_by_frequency_cm-1": {"0 to 50": 7, "50 to 75": 9, "75 to 100": 13, "100 to 125": 8, "125 to 150": 8, "150 to 175": 13, "175 to 200": 15, "200 to 225": 14, "225 to 250": 9, "over 250": 4}, "percent_of_heat_by_branch": {"1": 27, "2": 20, "3": 28, "4": 8, "5": 8, "6": 5, "7 to 12": 5}, "modes_that_carry_the_most_heat": [{"branch": 3, "at": "q = (1/15, 1/15, 1/15)", "equivalent_wavevectors": 8, "frequency_cm-1": 51, "speed_km_per_s": 7.3, "lifetime_ps": 68, "percent_of_heat": 2.8}, {"branch": 3, "at": "q = (2/15, 0, 0)", "equivalent_wavevectors": 6, "frequency_cm-1": 49, "speed_km_per_s": 6.2, "lifetime_ps": 120, "percent_of_heat": 2.4}, {"branch": 3, "at": "q = (1/5, 1/15, 1/15)", "equivalent_wavevectors": 24, "frequency_cm-1": 89, "speed_km_per_s": 6.8, "lifetime_ps": 28, "percent_of_heat": 2.1}, {"branch": 3, "at": "q = (2/15, 2/15, 0)", "equivalent_wavevectors": 12, "frequency_cm-1": 79, "speed_km_per_s": 6.9, "lifetime_ps": 34, "percent_of_heat": 1.5}, {"branch": 2, "at": "q = (1/15, 1/15, 1/15)", "equivalent_wavevectors": 8, "frequency_cm-1": 25, "speed_km_per_s": 3.7, "lifetime_ps": 130, "percent_of_heat": 1.4}, {"branch": 1, "at": "q = (1/15, 1/15, 1/15)", "equivalent_wavevectors": 8, "frequency_cm-1": 25, "speed_km_per_s": 3.7, "lifetime_ps": 130, "percent_of_heat": 1.4}, {"branch": 1, "at": "q = (1/3, 1/5, 1/15)", "equivalent_wavevectors": 48, "frequency_cm-1": 79, "speed_km_per_s": 3.9, "lifetime_ps": 29, "percent_of_heat": 1.2}, {"branch": 2, "at": "q = (1/5, 1/15, 1/15)", "equivalent_wavevectors": 24, "frequency_cm-1": 58, "speed_km_per_s": 4.5, "lifetime_ps": 34, "percent_of_heat": 1.2}], "heat_capacity_weighted_anharmonic_linewidth_percent_of_frequency": 0.31, "cubic_forces_at_classical_thermal_displacements_percent_of_harmonic": 12, "four_phonon_percent_of_heat_carrying_phonons_scattering": 9, "tunnelling_percent_of_conductivity": 1}, "structure": {"cell": {"a": 5.659}, "sites": [["Co", "8c", 0.25, 0.25, 0.25], ["Fe", "4a", 0, 0, 0], ["Al", "4b", 0.5, 0.5, 0.5]], "relaxed_in": "r²SCAN", "starting_structure": "a calculated one from the Materials Project"}, "ground_state": {"method": "r²SCAN", "program": "dft", "energy_above_hull_meV_per_atom": 0, "magnetic_order": "ferromagnetic"}, "notes_on_the_results": {"notes": ["The conductivity would be 12% higher without four-phonon scattering, and 4% lower in the relaxation-time approximation.", "Our own correction for the longest sound waves, which phono3py's mesh samples poorly, gives 5% of the conductivity.", "A separate calculation of its harmonic spectrum, by frozen waves, found no imaginary mode at its own wavevectors."]}, "run_times": {"this_property": ["Drawing of randomly displaced supercells: 1 s on 4 vCPUs (AMD EPYC).", "r²SCAN single point, 76 runs (spin-polarised): from 25 s (16 atoms, 100 k-points) to 4.0 min (32 atoms, 48 k-points) on 16 vCPUs, summing to 2.1 h.", "phono3py and FourPhonon, phonon Boltzmann transport with three-phonon scattering and randomly sampled four-phonon processes, after a fit of force constants to given forces (4 atoms, 3,375 three-phonon q-points): 94 s on 16 vCPUs (Intel Xeon).", "Together these used 33 vCPU-hours."]}}